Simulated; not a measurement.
{"formula": "SrGaS3", "space_group": "P-1", "property": "band gap", "method": {"name": "HSE06, without phonons or spin–orbit coupling, but for the values that name the coupling", "program": "dft", "known_error": "In our tests on 150 semiconductors to which it gave 1 to 4 eV, HSE06 missed the measured gap by 0.3 eV on average, and was up to about 1 eV too narrow in ionic ones."}, "notes": ["HSE06's band edges were sought on its k-mesh, at points where the ground state's bands lie at or near their edges, and where its own levels pointed to a narrower gap. So a place that symmetry doesn't fix is usually taken from those bands, and is only rough.", "Coordinates of k are in the reciprocal axes of the conventional cell."], "values": {"band_gap_eV": 3.43, "gap_type": "indirect", "valence_top_at": "zone-boundary point k = (0.5, 0.5, 0)", "conduction_bottom_at": "near k = (−0.1, 0.17, 0.14)", "least_direct_gap_eV": 3.76, "least_direct_gap_at": "zone-boundary point k = (0.5, 0.5, 0)", "band_gap_with_spin_orbit_eV": 3.43}, "structure": {"cell": {"a": 4.59, "b": 7.247, "c": 7.345, "alpha": 81.73, "beta": 84.58, "gamma": 85.36}, "sites": [["Sr", "2i", 0.2412, 0.3371, 0.3013], ["Ga", "2i", 0.0532, 0.1333, 0.8158], ["S", "2i", 0.1812, 0.9199, 0.4417], ["S", "2i", 0.2345, 0.8357, 0.9166], ["S", "2i", 0.288, 0.386, 0.7034]], "relaxed_in": "r²SCAN", "starting_structure": "a calculated one from the Alexandria database"}, "ground_state": {"method": "r²SCAN", "program": "dft", "energy_above_hull_meV_per_atom": 81, "band_gap_eV": 2.74, "magnetic_order": "none"}, "notes_on_the_results": {"notes": ["Spin–orbit coupling doesn't change the gap in r²SCAN on this structure, and so is taken not to change HSE06's."]}, "run_times": {"this_property": ["HSE06 single point with band energies (10 atoms, 45 k-points, bands at 9 k-points): 19 s on 16 vCPUs (AMD EPYC).", "r²SCAN+SOC single point with band energies (10 atoms, 45 k-points, with a search for the band edges over many further k-points): 10 s on 16 vCPUs (AMD EPYC).", "Together these used 7.7 vCPU-minutes.", "Of these, the runs added for a study of the band edges with spin–orbit coupling (methods run: r²SCAN+SOC) used 2.7 vCPU-minutes.", "A calculation may also rest on runs that weren't added for it."]}}